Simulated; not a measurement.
{"formula": "Y2Mn2Ge2C", "space_group": "C2/m", "property": "relaxed structure and formation energy", "method": {"name": "r²SCAN", "program": "dft", "known_error": "On magnetic metals in our tests, it missed measured formation enthalpies by 0.08 eV per atom and volumes by 2% on average. Its competing phases and elements may have used one too. Put on one zero, their energies agreed within 0.13 meV per atom in nine of ten, but about one magnetic run in fifty ended in another state."}, "notes": ["A learned potential took the relaxation's first steps, and DFT finished it. No distortion of lower symmetry was looked for, except any that an order of spins or orbitals brings, so the crystal may be unstable against one.", "The hull is built from a list of measured and predicted phases of these elements, in the same method. Most of those were relaxed by a learned potential and then loosely by DFT, which in a few left the potential's cell as it was.", "In our tests the cohesive energies of 22 transition metals missed by 0.4 eV per atom on average, and a compound carries its elements' errors in proportion.", "The states at the Fermi level are averaged over about 0.1 eV.", "Our list of phases has no other structure of this formula, so none was compared.", "r²SCAN can give a metal moments that are too large, or that the real one lacks, and can choose the wrong order."], "structure": {"cell": {"a": 10.975, "b": 3.895, "c": 7.062, "beta": 126.83}, "sites": [["Y", "4i", 0.4358, 0, 0.7146], ["Mn", "4i", 0.1995, 0, 0.0812], ["Ge", "4i", 0.1455, 0, 0.6744], ["C", "2a", 0, 0, 0]], "relaxed_in": "r²SCAN", "before_relaxation": {"source": "a calculated one from the Open Quantum Materials Database", "space_group": "C2/m", "cell": {"a": 10.703, "b": 3.837, "c": 6.958, "beta": 126.12}, "sites": [["Y", "4i", 0.4355, 0, 0.7095], ["Mn", "4i", 0.1965, 0, 0.0773], ["Ge", "4i", 0.1536, 0, 0.6921], ["C", "2a", 0, 0, 0]]}}, "values": {"formation_energy_eV_per_atom": -0.66, "energy_above_hull_meV_per_atom": 0, "cohesive_energy_eV_per_atom": 4.96, "band_gap_eV": 0.0, "states_at_fermi_level_per_eV_per_atom": 0.41, "unenhanced_sommerfeld_coefficient_mJ_per_K2_per_mol_of_atoms": 0.96, "density_g_per_cm3": 6.12, "volume_Å3_per_atom": 17.26, "magnetic_order": "antiferromagnetic", "kind_of_order_is_decided_in_this_method": true, "net_moment_μB_per_formula_unit": 0.0, "dimensions_of_bonding": 3, "is_polar": false, "nearest_neighbours_Å": {"Mn–C": 1.9, "Mn–Ge": 2.48, "Y–C": 2.58}, "neighbours": {"Y": "2 C at 2.58 Å (98° apart), 5 Ge (1 at 3.02, 2 at 3.03 and 2 at 3.15 Å), 5 Mn (2 at 3.14, 2 at 3.26 and 1 at 3.34 Å) and 1 Y at 3.38 Å", "Mn": "1 C at 1.90 Å, 3 Ge (2 at 2.48 and 1 at 2.56 Å), 2 Mn at 2.80 Å and 5 Y (2 at 3.14, 2 at 3.26 and 1 at 3.34 Å)", "Ge": "3 Mn (2 at 2.48 and 1 at 2.56 Å), 1 Ge at 2.62 Å and 5 Y (1 at 3.02, 2 at 3.03 and 2 at 3.15 Å)", "C": "2 Mn at 1.90 Å (180° apart) and 4 Y at 2.58 Å [CMn₂Y₄ octahedron, angles 82 to 98°]"}, "lowest_mixture_of_other_formulas": [{"formula": "YMnGe", "space_group": "P4/nmm", "share_of_atoms": 0.857, "formation_energy_eV_per_atom": -0.716, "structure_is_by_analogy": true}, {"formula": "C", "share_of_atoms": 0.143}], "energy_above_that_mixture_meV_per_atom": -46}, "notes_on_the_results": {"notes": ["The formation energy is relative to hcp Y (ferromagnetic in r²SCAN, unlike the real metal; the moments lower that metal by about 40 meV per Y atom), antiferromagnetic δ-Mn (lower in r²SCAN than its usual form), diamond Ge and graphite.", "The YMnGe in the mixture lies 12 meV per atom below a measured form, which is in space group Pnma (COD 1533963).", "The relaxed crystal is itself among the listed phases, one from Alexandria."]}, "run_times": {"relaxation_and_ground_state": ["The learned potential PET-OMat, first guess at the structure, which DFT may not use (7 atoms): 11 s on 4 vCPUs (AMD EPYC).", "r²SCAN single point, 3 runs (7 atoms): from 11 s (100 k-points, spin-polarised) to 17 s (400 k-points, light settings) on 4 vCPUs (AMD EPYC), summing to 39 s.", "r²SCAN single point, 29 runs (spin-polarised): from 9 s (7 atoms, 420 k-points, light settings) to 27 s (7 atoms, 756 k-points) on 16 vCPUs (AMD EPYC), summing to 7.2 min.", "r²SCAN relaxation, 4 runs (spin-polarised): from 21 s (7 atoms, 360 k-points, 7 steps) to 33 s (14 atoms, 180 k-points, 7 steps) on 16 vCPUs (AMD EPYC), summing to 1.7 min.", "r²SCAN single point with band energies (7 atoms, 756 k-points, bands at 482 k-points, spin-polarised): 44 s on 16 vCPUs (AMD EPYC).", "Together these used 2.6 vCPU-hours."]}}